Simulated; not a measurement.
{"formula": "TlOF", "space_group": "Pnma", "property": "refractive index and optical absorption", "method": {"name": "r²SCAN by independent particles, moved to HSE06's gap, without excitons, local fields, phonons or spin–orbit coupling", "program": "dft", "known_error": "In our tests on 54 crystals with direct gaps over 1.2 eV, it missed the refractive index measured below the gap by 3% on average, while Abbe numbers were about a quarter too high, and absorption near the edge was often only half the measured."}, "notes": ["If p, d or f levels of Tl form a band edge, spin–orbit coupling mixes them, which can brighten a weak or forbidden transition, though not one that parity forbids, and can shrink the spread between polarisations.", "The onsets share the error of HSE06's gap. In our tests on 150 semiconductors to which it gave 1 to 4 eV, HSE06 missed the measured gap by 0.3 eV on average, and was up to about 1 eV too narrow in ionic ones."], "caution": "Some of these results are doubtful; see the notes after them.", "values": {"refractive_index_at_long_wavelengths": 2.16, "electronic_permittivity": 4.68, "refractive_index_at_589_nm": 2.42, "refractive_index_at_589_nm_by_polarisation": {"along a": 2.42, "along b": 2.47, "along c": 2.37}, "birefringence_at_long_wavelengths": 0.186, "birefringence_at_589_nm": 0.104, "abbe_number": null, "onset_of_direct_absorption_at_1_per_μm_eV": 2.16, "onset_above_band_gap_eV": 0.51, "onset_of_direct_absorption_at_10_per_μm_eV": 3.16, "direct_absorption_at_589_nm_per_μm": 0.026, "efficiency_of_an_ideal_solar_cell_0.5_μm_thick_by_direct_absorption_percent": 14.0}, "structure": {"cell": {"a": 7.149, "b": 4.07, "c": 5.545}, "sites": [["Tl", "4c", 0.1331, 0.25, 0.2082], ["O", "4c", 0.3628, 0.25, 0.4481], ["F", "4c", 0.3996, 0.25, 0.9367]], "relaxed_in": "r²SCAN", "starting_structure": "a calculated one from the Open Quantum Materials Database"}, "ground_state": {"method": "r²SCAN", "program": "dft", "energy_above_hull_meV_per_atom": 0, "magnetic_order": "none"}, "notes_on_the_results": {"notes": ["Every transition is moved up by 0.91 eV, which makes the least direct gap 2.02 eV, as in HSE06. The band gap in HSE06 is 1.64 eV, and without phonons nothing is absorbed between the two.", "The transition across r²SCAN's least direct gap, at Γ, is forbidden or nearly so: its Kane energy 2|p|²/m is under 0.01 eV. The first transition at that point whose mean Kane energy is 1 eV or more lies 0.17 eV higher.", "Some polarisation reaches 1 per μm at 2.14 eV, and at 2.47 eV all of them do, a spread of 0.34 eV. By axis, it is first reached at 2.47 eV along a, 2.14 eV along b and 2.20 eV along c.", "Up to 9 eV, the mean ε₂, smoothed by 0.1 eV, has peaks of 3.5 at 5.3 eV and 3.2 at 7.5 eV.", "Light of 589 nm lies above the direct gap, so the index there is the real part of a complex one, which we haven't tested and which can change fast with the wavelength. The mean index rises by 0.0762 from 656 to 486 nm, for an Abbe number of 18.7, which doesn't count, since the crystal absorbs at or near those wavelengths.", "Sunlight (AM1.5G) offers 24.3 mA/cm² above the band gap of 1.64 eV, of which a film 500 nm thick on a mirror, with no reflection at its front, absorbs 11.5 by direct transitions. With only the radiative loss of a perfect absorber with that gap, a film's efficiency would be 14.0%. With so indirect a gap a real film also absorbs with a phonon's help, as silicon does, and could be far more efficient.", "The remaining notes are on the crystal's structure and ground state.", "At its size, the gap in r²SCAN is typically 20 to 40% too narrow, by our tests, and can be under half the real one."]}, "run_times": {"this_property": ["HSE06 single point with band energies (12 atoms, 108 k-points, bands at 8 k-points): 23 s on 16 vCPUs (Intel Xeon).", "r²SCAN single point with independent-particle optics (12 atoms, 200 k-points, 100-point k-mesh for the optics, 88 bands, k·p interpolation between the k-points): 28 s on 4 vCPUs (Intel Xeon).", "r²SCAN single point with independent-particle optics (12 atoms, 200 k-points, 1 k-point for the optics, 16 empty bands): 17 s on 4 vCPUs (Intel Xeon).", "Together these used 9.1 vCPU-minutes."]}}